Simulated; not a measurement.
{"formula": "Mg3PtAg2", "space_group": "P-3m1", "property": "optical response and colour of a metal", "method": {"name": "r²SCAN", "program": "dft", "known_error": "In our tests on 21 metals, its reflectance near 633 nm missed the measured one by 4 percentage points in the median, but by 19 to 28 in copper, TiN and AuAl₂, and in an earlier test by 38 in VN."}, "notes": ["The spectrum is that of independent particles, without local fields or spin–orbit coupling. The free electrons' damping isn't calculated, but taken as 0.1 eV. The transitions between bands are smeared by 0.1 eV, and their lifetimes, which would smooth peaks and dips, are left out.", "A reflectance is a flat surface's at normal incidence, and the colour is that of its mirror reflection in daylight. They and ε are means over polarisations. The film is free-standing and has that mean ε, and the sunlight is AM1.5G. The sphere is far smaller than the wavelength, and a value for a range is a mean over photon energy.", "r²SCAN puts the filled d bands of Ag too high, so any transitions from them begin too low, in a true metal by some tenths of an eV.", "The lowest plasmon is taken as the first energy at which ε₁ rises through zero with an ε₂ under 2, or under 5 if that zero is sharp."], "structure": {"cell": {"a": 4.58, "c": 11.261}, "sites": [["Mg", "2c", 0, 0, 0.2424], ["Mg", "2d", "1/3", "2/3", 0.0828], ["Mg", "2d", "1/3", "2/3", 0.5911], ["Pt", "2d", "1/3", "2/3", 0.8354], ["Ag", "1a", 0, 0, 0], ["Ag", "1b", 0, 0, 0.5], ["Ag", "2d", "1/3", "2/3", 0.3335]], "relaxed_in": "r²SCAN", "starting_structure": "a calculated one from the Alexandria database"}, "values": {"unscreened_plasma_energy_of_free_electrons_eV": 7.24, "least_unscreened_plasma_energy_over_polarisations_eV": 7.12, "polarisation_of_plasmon_and_onset": "none, as they are those of the mean ε", "lowest_plasmon_eV": null, "interband_onset_eV": null, "reflectance_percent": {"450 nm": 71, "550 nm": 73, "633 nm": 74, "650 nm": 76}, "permittivity_at_633_nm": {"ε1": -14, "ε2": 11}, "interband_ε2": {"0.5 eV": 85, "0.75 eV": 33, "1 eV": 29, "1.25 eV": 14, "1.5 eV": 9.5, "2 eV": 11, "3 eV": 5.9, "5 eV": 3.1}, "plasmonic_quality_−ε1/ε2_at_633_nm": 1.2, "colour_CIELAB": {"L*": 88, "a*": 1, "b*": 2, "C*": 2}, "sunlight_absorbed_by_an_opaque_piece_percent": 19, "daylight_through_a_10_nm_film_percent": 32, "width_of_hyperbolic_range_eV": 0.0, "absorption_of_a_small_sphere_in_water_um2_per_um3": {"400 to 700 nm": 19, "700 to 1350 nm": 2.0}, "mean_interband_ε2_from_800_to_2500_nm": 28}, "ground_state": {"method": "r²SCAN", "program": "dft", "energy_above_hull_meV_per_atom": 5, "magnetic_order": "none"}, "notes_on_the_results": {"notes": ["The free electrons' plasma energy is 7.24 eV (7.3 across c and 7.1 along c). The mean ε₁ first rises through zero at 7.85 eV, but with an ε₂ of 2.0 that is too damped to count as a plasmon. With such a loss a zero counts only if its width is under a fifth of its energy, and this one's width is 7.19 eV. The mean ε has no plasmon up to 24 eV. By axis, the lowest plasmons are: none under 8 eV (a zero at 7.77 eV is too damped) across c and 7.92 eV along c.", "Up to 8 eV, the mean ε₂ of the transitions between bands has a local peak of 3.6 at 5.3 eV. It is already over 1 at 0.3 eV, the lowest energy that is looked at, so no onset is given.", "Between 0.5 and 5 eV, a small sphere of it in water absorbs with its most prominent peak at 4.26 eV, where its cross-section for each volume is 152 μm² per μm³ and ε is −3.0 + 2.9i for the polarisation that absorbs most. The sphere's plasmon needs ε₁ near −3.5 and a small ε₂.", "From 7.78 eV to 7.92 eV, ε₁ is negative for one polarisation and positive for another. But to count as hyperbolic it has to be larger in size than ε₂ in both, and no such range is 0.05 eV wide. Within that stretch it comes nearest at 7.87 eV, where ε is 0.04 + 2.1i across c and −0.04 + 1.9i along c."]}, "run_times": {"this_property": ["r²SCAN single point with independent-particle optics (12 atoms, 400 k-points, 159 bands, k·p interpolation between the k-points): 1.9 min on 4 vCPUs (AMD EPYC)."]}}